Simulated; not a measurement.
{"formula": "SrSb2O6", "space_group": "P6_3/mcm", "property": "electronic permittivity and Born charges", "method": {"name": "HSE06 perturbation theory, with the ions held, on the structure from r²SCAN", "program": "dft", "known_error": "In our tests of HSE06 on 19 crystals without moments, the electronic permittivity was typically 2% from the measured one, and at worst 35% too low."}, "notes": ["The indices and the reflectance, at normal incidence, hold well below the gap and above the vibrations, and the polarisability is by Clausius and Mossotti's relation. A single permittivity is a mean over directions, and the single index and the reflectance follow from the mean electronic permittivity. The principal indices are listed lowest first, and the birefringence is their spread.", "Tensors have x along a and y in the plane of a and b, and a Born tensor is that of the atom at its site's listed position, with a row for each direction of the field.", "The structure's stability wasn't tested in HSE06.", "The values leave out spin–orbit coupling.", "The remaining notes are on the crystal's structure and ground state.", "The gap in r²SCAN is typically 20 to 30% too narrow, by our tests."], "values": {"electronic_permittivity": 3.12, "refractive_index": 1.77, "principal_refractive_indices": [1.66, 1.819, 1.819], "birefringence": 0.159, "reflectance_below_the_gap": 0.077, "electronic_polarisability_Å3_per_formula_unit": 13.0, "electronic_permittivity_tensor": [[3.31, 0, 0], [0, 3.31, 0], [0, 0, 2.75]], "born_charges_e": [{"site": "Sr", "mean": 2.63, "tensor": [[2.38, 0, 0], [0, 2.38, 0], [0, 0, 3.14]]}, {"site": "Sb", "mean": 4.28, "tensor": [[4.99, 0, 0], [0, 4.99, 0], [0, 0, 2.88]]}, {"site": "O", "mean": -1.87, "tensor": [[-1.63, 0, 0.33], [0, -2.49, 0], [0.42, 0, -1.48]]}]}, "structure": {"cell": {"a": 5.279, "c": 10.892}, "sites": [["Sr", "2a", 0, 0, 0.25], ["Sb", "4d", "1/3", "2/3", 0], ["O", "12k", 0.3763, 0, 0.1016]], "relaxed_in": "r²SCAN", "starting_structure": "a guess, made by putting other elements into another crystal's structure, and relaxing or resizing it with learned potentials"}, "ground_state": {"method": "r²SCAN", "program": "dft", "energy_above_hull_meV_per_atom": 0, "magnetic_order": "none"}, "run_times": {"this_property": ["HSE06 single point (18 atoms, 18 k-points): 14 s on 16 vCPUs (Intel Xeon).", "HSE06 DFPT permittivity and Born charges with their ground state (18 atoms, 18 k-points, further k-points of its own for the field's response): 62 s on 16 vCPUs (Intel Xeon).", "Together these used 20 vCPU-minutes."]}}